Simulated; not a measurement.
{"formula": "Na2Pb2(CO3)3", "space_group": "Amm2", "property": "relaxed structure and formation energy", "method": {"name": "r²SCAN", "program": "dft", "known_error": "On oxides and halides in our tests, it missed measured formation enthalpies by 0.07 eV per atom and volumes by 1% on average. Its competing phases and elements may have used any of our builds. Put on one zero, their energies agreed within 0.13 meV per atom in nine of ten, but about one magnetic run in fifty ended in another state."}, "notes": ["A learned potential took the relaxation's first steps, and DFT finished it. No distortion of lower symmetry was looked for, except any that an order of spins or orbitals brings, so the crystal may be unstable against one.", "The values with spin–orbit coupling rest on a further run, with no atom moved. All the others leave it out. In our tests on four compounds of Pb, formation energies lay 0.12 eV per atom below measured enthalpies on average without the coupling, and 0.03 below with it.", "The hull is built from a list of measured and predicted phases of these elements, in the same method. Most of those were relaxed by a learned potential and then loosely by DFT, which in a few left the potential's cell as it was.", "Without spin–orbit coupling, which lowers free atoms of Tl, Pb, Bi and Po, the cohesive energy is too high.", "A label such as Na1 counts that element's sites, in the structure's order.", "The formation energy is relative to bcc Na, fcc Pb, graphite and O₂ molecules.", "Our list of phases has no other structure of this formula, so none was compared.", "The gap in r²SCAN is typically 20 to 30% too narrow, by our tests.", "With spin–orbit coupling a gap in r²SCAN is usually too narrow, so it needn't be nearer the real one than the gap without."], "values": {"formation_energy_eV_per_atom": -1.636, "energy_above_hull_meV_per_atom": 1, "cohesive_energy_eV_per_atom": 5.15, "band_gap_eV": 4.11, "gap_is_direct": false, "least_direct_gap_eV": 4.55, "density_g_per_cm3": 4.72, "volume_Å3_per_atom": 14.08, "magnetic_order": "none", "formation_energy_with_spin_orbit_eV_per_atom": -1.592, "band_gap_with_spin_orbit_eV": 3.72, "least_direct_gap_with_spin_orbit_eV": 3.96, "dimensions_of_bonding": 3, "is_polar": true, "nearest_neighbours_Å": {"C–O": 1.28, "Na–O": 2.37, "Pb–O": 2.55}, "neighbours": {"Na1": "6 O (4 at 2.37 and 2 at 2.50 Å) [distorted NaO₆ trigonal prism]", "Na2": "8 O (4 at 2.47, 2 at 2.77 and 2 at 2.86 Å)", "Pb": "9 O at 2.55 to 2.82 Å", "C1 and C2": "3 O at 1.28 to 1.31 Å", "O1": "1 C at 1.31 Å, 2 Pb at 2.55 Å and 2 Na at 2.77 Å", "O2": "1 C at 1.28 Å, 1 Na at 2.50 Å and 2 Pb at 2.56 and 2.74 Å", "O3": "1 C at 1.29 Å, 2 Pb at 2.63 Å and 1 Na at 2.86 Å", "O4": "1 C at 1.29 Å, 2 Na at 2.37 and 2.47 Å and 2 Pb at 2.64 and 2.82 Å"}, "shortest_distances_of_other_pairs_Å": {"Na–C": 2.84, "Pb–C": 2.95, "Na–Pb": 3.4, "Na–Na": 3.41, "Pb–Pb": 3.81}, "lowest_mixture_of_other_formulas": [{"formula": "PbCO3", "space_group": "Pnma", "share_of_atoms": 0.625, "formation_energy_eV_per_atom": -1.494, "structure_is_from": "the Materials Project"}, {"formula": "Na2CO3", "space_group": "C2/m", "share_of_atoms": 0.375, "formation_energy_eV_per_atom": -1.875, "structure_is_from": "the Materials Project"}], "energy_above_that_mixture_meV_per_atom": 1}, "structure": {"cell": {"a": 5.142, "b": 11.768, "c": 7.443}, "sites": [["Na", "2a", 0, 0, 0], ["Na", "2b", 0.5, 0, 0.3006], ["Pb", "4d", 0, 0.216, 0.4147], ["C", "2a", 0, 0, 0.6163], ["C", "4e", 0.5, 0.1917, 0.0697], ["O", "2a", 0, 0, 0.4401], ["O", "4d", 0, 0.0949, 0.6997], ["O", "4e", 0.5, 0.2123, 0.487], ["O", "8f", 0.283, 0.143, 0.1106]], "relaxed_in": "r²SCAN", "before_relaxation": {"source": "a guess, made by putting other elements into another crystal's structure, and relaxing or resizing it with learned potentials", "space_group": "Amm2", "cell": {"a": 5.136, "b": 11.745, "c": 7.489}, "sites": [["Na", "2a", 0, 0, 0], ["Na", "2b", 0.5, 0, 0.3028], ["Pb", "4d", 0, 0.2161, 0.4159], ["C", "2a", 0, 0, 0.62], ["C", "4e", 0.5, 0.1909, 0.0689], ["O", "2a", 0, 0, 0.4452], ["O", "4d", 0, 0.095, 0.7029], ["O", "4e", 0.5, 0.2144, 0.4827], ["O", "8f", 0.2827, 0.1429, 0.1112]]}}, "notes_on_the_results": {"notes": ["Through its 6 O, Na1 shares faces with 2 Pb, edges with 2 Na, 2 Pb and 1 C, and corners with 2 Pb and 4 C. Through its 8 O, Na2 shares faces with 4 Pb, edges with 2 Na and 2 C, and corners with 2 Na, 4 Pb and 4 C. Through its 9 O, Pb shares faces with 3 Na and 2 Pb, edges with 1 Na and 3 C, and corners with 3 Na, 3 Pb and 3 C. Through its 3 O, C1 shares edges with 1 Na and 2 Pb, and corners with 2 Na and 2 Pb. Through its 3 O, C2 shares edges with 1 Na and 2 Pb, and corners with 3 Na and 2 Pb.", "The relaxed crystal is itself among the listed phases, one built by analogy with a form of Na₂Ca₂C₃O₉.", "No moments survive from a start with parallel spins.", "The band gap is indirect, from the zone-boundary point k = (0.5, 1, 0) to the zone-boundary point k = (0.5, 0, 0). The least direct gap lies at the zone-boundary point k = (0.5, 0, 0). Here k is in the reciprocal axes of the conventional cell."]}, "run_times": {"relaxation_and_ground_state": ["The learned potential PET-MAD, first guess at the structure, which DFT may not use (16 atoms): 19 s on 4 vCPUs (Intel Xeon).", "r²SCAN single point, 3 runs (16 atoms): from 6 s (36 k-points) to 24 s (192 k-points) on 4 vCPUs (AMD EPYC), summing to 47 s.", "r²SCAN relaxation (16 atoms, 54 k-points, 6 steps): 24 s on 4 vCPUs (AMD EPYC).", "r²SCAN single point with band energies (16 atoms, 54 k-points, bands at 68 k-points): 9 s on 16 vCPUs (AMD EPYC).", "r²SCAN single point with band energies, 2 runs (16 atoms, 54 k-points): 12 s (bands at 8 k-points) and 19 s (bands at 34 k-points) on 4 vCPUs (AMD EPYC).", "r²SCAN+SOC single point with band energies, 2 runs (16 atoms, 36 k-points): 10 s (with a search for the band edges over many further k-points) and 12 s (bands at 10 k-points) on 16 vCPUs (AMD EPYC).", "Together these used 16 vCPU-minutes."]}}